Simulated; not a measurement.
{"formula": "Na7H5O", "space_group": "Cmcm", "property": "spin–orbit splittings at the band edges", "method": {"name": "r²SCAN with spin–orbit coupling", "program": "dft", "known_error": "In our tests on 11 semiconductors with no atom heavier than tellurium, r²SCAN's split-off energies were typically 5% under the measured ones (in Carrier and Wei, arXiv:cond-mat/0403409), while its gaps are usually too narrow, and its spin splittings have had only one test against measurement (Sakano et al., arXiv:1205.3005)."}, "notes": ["The bands, and so the gap, were made self-consistent with spin–orbit coupling, with no atom moved.", "The crystal has an inversion, which with time reversal keeps every level twofold, so no band's spins are split.", "Coordinates of k are in the reciprocal axes of the conventional cell.", "The remaining notes are on the crystal's structure and ground state.", "The gap in r²SCAN is typically 20 to 30% too narrow, by our tests."], "structure": {"cell": {"a": 3.346, "b": 11.198, "c": 19.392}, "sites": [["Na", "4c", 0, 0.4311, 0.25], ["Na", "8f", 0, 0.0923, 0.6144], ["Na", "8f", 0, 0.198, 0.1828], ["Na", "8f", 0, 0.3654, 0.5367], ["O", "4c", 0, 0.7961, 0.25], ["H", "4a", 0, 0, 0], ["H", "8f", 0, 0.2746, 0.0737], ["H", "8f", 0, 0.4577, 0.6493]], "relaxed_in": "r²SCAN", "starting_structure": "a calculated one from the Alexandria database"}, "values": {"r²SCAN_gap_without_the_coupling_eV": 2.99, "r²SCAN_gap_with_the_coupling_eV": 2.99, "valence_top_at": "zone-boundary point k = (0, 1, 0)", "conduction_bottom_at": "near k = (0, 0.5, 0)", "valence_spin_splitting_meV": 0, "valence_spin_splitting_coefficient_α_eV_Å": 0, "conduction_spin_splitting_meV": 0, "conduction_spin_splitting_coefficient_α_eV_Å": 0}, "ground_state": {"method": "r²SCAN", "program": "dft", "energy_above_hull_meV_per_atom": 35, "magnetic_order": "none"}, "notes_on_the_results": {"notes": ["Without the coupling, neither edge is a threefold level that lies clear of the other bands, so no split-off energy is given."]}, "run_times": {"this_property": ["r²SCAN+SOC single point with band energies (26 atoms, 40 k-points, with a search for the band edges over many further k-points): 20 s on 16 vCPUs (Intel Xeon)."]}}